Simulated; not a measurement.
{"formula": "Na2CuFeF7", "space_group": "Cc", "property": "effective masses", "method": {"name": "r²SCAN+U without spin–orbit coupling or phonons, as the bare bands' conductivity masses, averaged over each edge's carriers at 300 K", "program": "The DFT code and BoltzTraP2 26.3.1"}, "notes": ["A carrier's mass is the harmonic mean over directions.", "The distance to the next band is the least at one k-point, among the states within 0.1 eV of the edge.", "The moments are held in their order, which a real crystal may have lost at 300 K. Another order, even of nearly the same energy, can halve or double a heavy mass.", "Values are capped at 50 mₑ. A heavier mass is only rough, and the interpolation's noise can make it far too light.", "These masses can depend strongly on the U, and with the same U two codes differed by a quarter in one of our tests. Real carriers in such a crystal may hop as small polarons, which are left out.", "The remaining notes are on the crystal's structure and ground state.", "r²SCAN+U can choose the wrong magnetic order, or give one to a crystal that really has none."], "caution": "Some of these results are doubtful; see the notes after them.", "structure": {"cell": {"a": 12.382, "b": 7.346, "c": 12.874, "beta": 109.76}, "sites": [["Na", "4a", 0, 0.0309, 0], ["Na", "4a", 0.0038, 0.2259, 0.7462], ["Na", "4a", 0.2535, 0.0371, 0.2476], ["Na", "4a", 0.2535, 0.4614, 0.7591], ["Cu", "4a", 0.0038, 0.4988, 0.5062], ["Cu", "4a", 0.2539, 0.2489, 0.5061], ["Fe", "4a", 0.0043, 0.2449, 0.2567], ["Fe", "4a", 0.2539, 0.2509, 0.0038], ["F", "4a", 0.0502, 0.0548, 0.1758], ["F", "4a", 0.0587, 0.441, 0.1874], ["F", "4a", 0.0922, 0.3158, 0.9671], ["F", "4a", 0.1289, 0.3332, 0.5505], ["F", "4a", 0.1636, 0.2319, 0.3548], ["F", "4a", 0.2056, 0.0196, 0.0421], ["F", "4a", 0.2111, 0.1951, 0.8459], ["F", "4a", 0.295, 0.3052, 0.1619], ["F", "4a", 0.3008, 0.4823, 0.9648], ["F", "4a", 0.3447, 0.2634, 0.6569], ["F", "4a", 0.3828, 0.1741, 0.4628], ["F", "4a", 0.4168, 0.1879, 0.0455], ["F", "4a", 0.4471, 0.0672, 0.8284], ["F", "4a", 0.4576, 0.4538, 0.8306]], "relaxed_in": "r²SCAN+U (U = 2.5 eV on Fe)", "starting_structure": "a measured one from the Crystallography Open Database"}, "values": {"electron_mass_mₑ": "over 50", "electron_masses_by_direction_mₑ": {"at 5° from [101]": 48, "along b": "over 50", "at 3° from [10−1]": "over 50"}, "electron_density_of_states_mass_mₑ": 15, "effective_density_of_conduction_states_at_300_K_per_cm3": 1.4e+21, "distance_to_the_next_conduction_band_of_its_spin_eV": 0.0, "hole_mass_mₑ": 9.3, "hole_masses_by_direction_mₑ": {"along b": 3.1, "at 8° from [10−1]": "over 50", "at 6° from [101]": "over 50"}, "hole_density_of_states_mass_mₑ": 11, "effective_density_of_valence_states_at_300_K_per_cm3": 9.2e+20, "distance_to_the_next_valence_band_of_its_spin_eV": 0.0}, "ground_state": {"method": "r²SCAN+U", "program": "dft", "energy_above_hull_meV_per_atom": 9, "magnetic_order": "antiferromagnetic"}, "notes_on_the_results": {"notes": ["Electrons: 47.7 mₑ at 5° from [101], 55 along b and 420 at 3° from [10−1], with a harmonic mean of 72. Their density-of-states mass, with all bands and valleys, is 14.9 mₑ. At the edge's own wavevector, the next band of its spin lies 0.03 eV higher. Among the states within 0.1 eV of the edge, that vertical distance falls to zero.", "Holes: 3.10 mₑ along b, 3000 at 8° from [10−1] and 5700 at 6° from [101], with a harmonic mean of 9.28. Their density-of-states mass, with all bands and valleys, is 11.0 mₑ. At the edge's own wavevector, the next band of its spin lies 0.01 eV lower. Among the states within 0.1 eV of the edge, that vertical distance falls to zero.", "The gap of these bands, 1.07 eV, is well under HSE06's, 4.04, but HSE06 can overstate the gaps of such compounds, so either may be the nearer.", "The magnetic cell is twice as large as the crystal's primitive cell. That folds the bands, so the next band can be the same one, brought from another wavevector.", "The remaining notes are on the crystal's structure and ground state.", "The crystal's relaxation began in space group C2/c with 44 atoms in the primitive cell, and didn't keep that symmetry.", "The crystal has moments on Cu, which has no U, and in our tests on such compounds the gap in r²SCAN+U was typically a third of HSE06's."], "on_the_method": {"known_error": "We have no test on magnets or on bands as narrow as its electrons' and holes', whose masses depend strongly on the functional and the U, and whose real carriers often hop as small polarons."}}, "run_times": {"this_property": ["r²SCAN+U single point with band energies, 6 runs (88 atoms, 36 k-points, spin-polarised): from 2.7 min (bands at 20 k-points) to 17 min (bands at 160 k-points) on 16 vCPUs (AMD EPYC), summing to 75 min.", "BoltzTraP2, band interpolation and Boltzmann transport (88 atoms, 16 bands, 86 irreducible k-points): 5 s on 4 vCPUs (AMD EPYC).", "Together these used 20 vCPU-hours."]}}